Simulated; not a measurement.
{"material": "amorphous Zr₀.₇La₀.₃O₁.₈₅ on GaN", "family": "amorphous insulators on GaN and silicon carbide", "design": {"channel": "GaN", "host": "Zr", "guest": "La", "share": 0.3, "nitrogen": 0}, "what": "one cell of amorphous Zr₀.₇La₀.₃O₁.₈₅", "formula": "La10Zr24O63", "method": "Quenched from the melt with the learned potential PET-MAD, which also gave the vibrations, and relaxed with its cell in r²SCAN (our DFT code). The gap with vibrations is from one snapshot, so its difference from the gap at rest is noisy. A gap is at Γ. It passes over one filled level for every 20 anions, and up to as many empty ones that are spread over fewer than ten atoms. The optical permittivity is from r²SCAN in VASP.", "check_against_measurements": {"summary": "Barriers for holes were compared with 18 photoemission values from three groups, mostly of simple oxides on GaN. A change of insulator within one group's values was 0.63 eV off, against 1.03 eV for predicting no change, but among the metal oxides alone it was hardly better than predicting no change. Barriers for electrons failed the same check (1.6 eV off, no better than no change), and oxynitrides, the interface's own dipole and the other properties are unchecked.", "properties": {"barrier for holes": {"bar": "missed, with an error in a change of 0.63 eV, where 0.5 was allowed and predicting no change gives 1.03", "least_change_taken_as_resolved": "0.65 eV"}}, "failed": {"barrier for electrons": "an error in a change of 1.63 eV, against a bar of 0.50 and 1.60 for predicting no change"}}, "known_limit": "Against 12 measured cases on GaN and SiC, ten of this method's conduction edges were within about 0.8 eV, as often high as low. MgO's was about 3 eV too low, and that of an oxide of Al and Ti 1.5 eV too high. So a change in the barrier for electrons between insulators was no better than predicting none.", "caveats": ["By our own rule, a cell is partly crystallised if its cations' strongest Bragg peak is over half a perfect crystal's. Glassy ones have 0.15 to 0.4 of it, and some lie between.", "The hybrid's gaps of these glasses can miss those of real films by about 2 eV either way. Silica's is 9.9 eV against a measured 8.9 (Afanas'ev and Stesmans, 2000), and MgO's barriers on GaN are 2.3 eV for holes and 0.1 for electrons, against a measured 1.2 and 2.8 (Supardan and colleagues, 2019)."], "quench_ps": 13.8, "partly_crystallised": false, "density_g_cm3": 5.699, "optical_permittivity_zz": 4.581, "gap_ev": {"r2scan": 4.104, "hse06": 5.182, "dielectric_dependent_pbe0": 5.647, "dielectric_dependent_pbe0_with_vibrations": 5.363}, "cations": {"La": {"anions_around": 7.5, "median_bond_angstrom": 2.487}, "Zr": {"anions_around": 6.292, "median_bond_angstrom": 2.133}}, "largest_force_left_ev_angstrom": 0.061, "structure_from_learned_potential": {"lattice_angstrom": [[11.005, 0.0, 0.0], [0.0, 11.005, 0.0], [0.0, 0.0, 11.005]], "sites_fractional": [["Zr", 0.6818, 0.7008, 0.9781], ["O", 0.6564, 0.298, 0.2257], ["Zr", 0.2393, 0.6362, 0.6461], ["O", 0.4111, 0.7323, 0.6514], ["O", 0.6295, 0.7594, 0.4471], ["O", 0.6547, 0.8146, 0.1318], ["La", 0.4873, 0.9631, 0.1182], ["La", 0.4122, 0.8234, 0.4472], ["Zr", 0.0019, 0.0915, 0.8589], ["Zr", 0.0987, 0.3337, 0.6335], ["Zr", 0.6358, 0.6731, 0.2706], ["Zr", 0.4774, 0.0862, 0.6077], ["Zr", 0.9623, 0.6002, 0.1424], ["O", 0.2538, 0.4417, 0.7183], ["O", 0.3155, 0.3687, 0.2817], ["O", 0.7771, 0.991, 0.3524], ["O", 0.755, 0.36, 0.7477], ["O", 0.9769, 0.9587, 0.9849], ["La", 0.8358, 0.9203, 0.1433], ["O", 0.5935, 0.5101, 0.3311], ["O", 0.4392, 0.3803, 0.9251], ["O", 0.5463, 0.7011, 0.8511], ["O", 0.1001, 0.7401, 0.1588], ["O", 0.6033, 0.5893, 0.0976], ["Zr", 0.2907, 0.7158, 0.1647], ["O", 0.6879, 0.3811, 0.9703], ["Zr", 0.9388, 0.6374, 0.557], ["O", 0.2694, 0.8925, 0.2785], ["O", 0.8725, 0.4255, 0.1093], ["Zr", 0.7285, 0.9077, 0.5228], ["O", 0.9046, 0.2382, 0.9714], ["O", 0.1546, 0.1589, 0.2735], ["O", 0.849, 0.0444, 0.557], ["O", 0.6812, 0.0756, 0.1519], ["O", 0.1942, 0.366, 0.9661], ["Zr", 0.405, 0.8151, 0.8288], ["O", 0.0771, 0.9936, 0.4802], ["O", 0.3392, 0.0886, 0.0612], ["O", 0.0909, 0.5041, 0.5308], ["O", 0.7825, 0.5991, 0.8472], ["Zr", 0.5931, 0.3145, 0.8184], ["O", 0.6321, 0.1621, 0.9329], ["O", 0.3502, 0.9752, 0.7234], ["O", 0.476, 0.2429, 0.4834], ["La", 0.1612, 0.9841, 0.1119], ["O", 0.8626, 0.725, 0.0491], ["O", 0.7377, 0.2358, 0.4581], ["La", 0.9605, 0.764, 0.8584], ["O", 0.7572, 0.8679, 0.8951], ["O", 0.5151, 0.9451, 0.9061], ["Zr", 0.3118, 0.19, 0.3594], ["O", 0.6339, 0.1646, 0.6886], ["O", 0.5674, 0.0068, 0.4582], ["O", 0.326, 0.5592, 0.0814], ["O", 0.072, 0.9358, 0.7664], ["O", 0.9726, 0.2508, 0.5209], ["O", 0.1232, 0.1439, 0.9816], ["Zr", 0.9413, 0.0944, 0.3914], ["O", 0.0058, 0.9551, 0.2703], ["O", 0.8378, 0.101, 0.7806], ["O", 0.8031, 0.5227, 0.5384], ["O", 0.3211, 0.0537, 0.5008], ["Zr", 0.8681, 0.4344, 0.9006], ["O", 0.5331, 0.4504, 0.6901], ["Zr", 0.7516, 0.2366, 0.0749], ["Zr", 0.6722, 0.0103, 0.826], ["Zr", 0.2059, 0.4852, 0.379], ["O", 0.0047, 0.5523, 0.9626], ["La", 0.0636, 0.3006, 0.1272], ["Zr", 0.1129, 0.8345, 0.3721], ["O", 0.2374, 0.31, 0.498], ["La", 0.7974, 0.4176, 0.3432], ["O", 0.061, 0.4783, 0.2628], ["La", 0.4942, 0.4208, 0.1559], ["O", 0.8186, 0.7695, 0.6225], ["La", 0.6388, 0.6296, 0.658], ["O", 0.8148, 0.6211, 0.2623], ["O", 0.3258, 0.8278, 0.0177], ["Zr", 0.8122, 0.2211, 0.6319], ["O", 0.0571, 0.6645, 0.6967], ["O", 0.6058, 0.9307, 0.6684], ["O", 0.3427, 0.5379, 0.5148], ["O", 0.2329, 0.6631, 0.3436], ["O", 0.4614, 0.1281, 0.271], ["O", 0.8894, 0.1982, 0.2402], ["Zr", 0.4019, 0.376, 0.5882], ["O", 0.4196, 0.2339, 0.7165], ["O", 0.9771, 0.7251, 0.4093], ["O", 0.98, 0.358, 0.7621], ["Zr", 0.6381, 0.1367, 0.3328], ["Zr", 0.295, 0.4939, 0.9096], ["La", 0.3076, 0.1892, 0.8932], ["O", 0.2712, 0.6685, 0.8287], ["O", 0.4552, 0.7455, 0.253], ["O", 0.2074, 0.8082, 0.5457], ["O", 0.1403, 0.1608, 0.7172], ["Zr", 0.1808, 0.9891, 0.631]]}, "structure_after_r2scan": {"lattice_angstrom": [[11.136, 0.083, 0.115], [0.083, 10.99, -0.023], [0.115, -0.023, 10.921]], "sites_fractional": [["Zr", 0.6831, 0.7032, 0.9768], ["O", 0.6562, 0.2966, 0.225], ["Zr", 0.2409, 0.6378, 0.6481], ["O", 0.4116, 0.7321, 0.6504], ["O", 0.6292, 0.7582, 0.4483], ["O", 0.6542, 0.8158, 0.1349], ["La", 0.4862, 0.9647, 0.1181], ["La", 0.4136, 0.8258, 0.4482], ["Zr", 0.0005, 0.0915, 0.8589], ["Zr", 0.0963, 0.3338, 0.6318], ["Zr", 0.6364, 0.6731, 0.2711], ["Zr", 0.4766, 0.0874, 0.6087], ["Zr", 0.9649, 0.6016, 0.1412], ["O", 0.2539, 0.4437, 0.7192], ["O", 0.3178, 0.3658, 0.2793], ["O", 0.7782, 0.9909, 0.3524], ["O", 0.7572, 0.3565, 0.75], ["O", 0.9735, 0.9599, 0.9854], ["La", 0.8358, 0.917, 0.1467], ["O", 0.5946, 0.5103, 0.3318], ["O", 0.4376, 0.3811, 0.9253], ["O", 0.5483, 0.7045, 0.8517], ["O", 0.1034, 0.7385, 0.1527], ["O", 0.6056, 0.591, 0.0968], ["Zr", 0.2923, 0.7161, 0.1655], ["O", 0.685, 0.3807, 0.9734], ["Zr", 0.9398, 0.6354, 0.5549], ["O", 0.2667, 0.8915, 0.2774], ["O", 0.8751, 0.429, 0.1073], ["Zr", 0.7286, 0.9058, 0.5212], ["O", 0.9039, 0.2387, 0.9701], ["O", 0.1513, 0.1591, 0.2801], ["O", 0.8477, 0.041, 0.557], ["O", 0.6833, 0.0741, 0.1503], ["O", 0.194, 0.3669, 0.9723], ["Zr", 0.4063, 0.8162, 0.829], ["O", 0.0779, 0.9943, 0.4831], ["O", 0.3344, 0.0912, 0.0672], ["O", 0.0868, 0.4991, 0.5269], ["O", 0.7821, 0.5985, 0.8463], ["Zr", 0.593, 0.3163, 0.8189], ["O", 0.6295, 0.1636, 0.9343], ["O", 0.3501, 0.9771, 0.7249], ["O", 0.4749, 0.2403, 0.4834], ["La", 0.1595, 0.9801, 0.1088], ["O", 0.8611, 0.7245, 0.0494], ["O", 0.7359, 0.2342, 0.4579], ["La", 0.9591, 0.7654, 0.8555], ["O", 0.7562, 0.8685, 0.8957], ["O", 0.5135, 0.9493, 0.9042], ["Zr", 0.3107, 0.1883, 0.3571], ["O", 0.6325, 0.1645, 0.69], ["O", 0.5692, 0.0052, 0.4579], ["O", 0.3297, 0.5593, 0.082], ["O", 0.0755, 0.9355, 0.7679], ["O", 0.9698, 0.2493, 0.5249], ["O", 0.121, 0.1418, 0.9805], ["Zr", 0.943, 0.0938, 0.3918], ["O", 0.0071, 0.9529, 0.2717], ["O", 0.8373, 0.0997, 0.7822], ["O", 0.8051, 0.5225, 0.5369], ["O", 0.3235, 0.0525, 0.5007], ["Zr", 0.8691, 0.4365, 0.9023], ["O", 0.5351, 0.4478, 0.6849], ["Zr", 0.7494, 0.2343, 0.0714], ["Zr", 0.6716, 0.0108, 0.8261], ["Zr", 0.2054, 0.4834, 0.3768], ["O", 0.0041, 0.557, 0.9592], ["La", 0.0601, 0.297, 0.1305], ["Zr", 0.1144, 0.8351, 0.3752], ["O", 0.2391, 0.3097, 0.4979], ["La", 0.795, 0.4164, 0.3421], ["O", 0.0636, 0.4784, 0.2592], ["La", 0.4971, 0.4229, 0.1528], ["O", 0.8179, 0.7675, 0.6216], ["La", 0.6407, 0.628, 0.655], ["O", 0.8143, 0.6221, 0.263], ["O", 0.3277, 0.8295, 0.0172], ["Zr", 0.8078, 0.2171, 0.6309], ["O", 0.0592, 0.6677, 0.691], ["O", 0.6077, 0.9316, 0.6687], ["O", 0.3391, 0.5374, 0.5128], ["O", 0.2306, 0.6615, 0.3416], ["O", 0.4639, 0.1249, 0.2721], ["O", 0.8895, 0.1982, 0.2424], ["Zr", 0.4008, 0.3767, 0.5886], ["O", 0.4189, 0.2346, 0.7175], ["O", 0.9802, 0.7245, 0.4078], ["O", 0.9847, 0.3702, 0.7656], ["Zr", 0.6386, 0.1358, 0.333], ["Zr", 0.2923, 0.4941, 0.9117], ["La", 0.3051, 0.19, 0.8958], ["O", 0.2724, 0.6694, 0.8299], ["O", 0.4548, 0.7447, 0.2534], ["O", 0.2108, 0.8097, 0.5457], ["O", 0.1368, 0.1614, 0.7169], ["Zr", 0.1832, 0.9903, 0.6311]]}, "run_times": ["r²SCAN and HSE06 on the channel's crystal in our DFT code (4 atoms): 11 s on 16 vCPUs (Intel Xeon).", "melt, quench and vibrations of the glass with PET-MAD, 6 runs (97 atoms): 1,274 to 2,112 s each on 4 vCPUs (AMD EPYC, Intel Xeon).", "r²SCAN relaxation of the glass in our DFT code, 6 runs (97 atoms): 145 to 419 s each on 16 vCPUs (AMD EPYC).", "levels of the glass in our DFT code, once with HSE06 and twice with dielectric-dependent PBE0, 6 runs (97 atoms): 240 to 477 s each on 16 vCPUs (AMD EPYC, Intel Xeon).", "melt and quench of the insulator on the channel with PET-MAD, 10 runs (274 atoms): 848 to 3,714 s each on 16 vCPUs (AMD EPYC).", "r²SCAN relaxation of the stack in our DFT code, 10 runs (364 atoms): 398 to 712 s each on 16 vCPUs (Intel Xeon)."]}